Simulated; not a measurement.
{"material": "amorphous SiO₂/largely crystalline HfO₂ with an oxide layer of 75% Y and 25% Tl", "family": "dipole layers between amorphous silica and largely crystalline hafnia", "design": {"dopant": "Tl", "codopant": "Y", "share": 75}, "added_cations_1e14_per_cm2": {"Tl": 1.81, "Y": 5.44}, "method": "Learned potentials made this structure. NEP89 quenched the two films, and PET-MAD relaxed them, and then, with every mass set to 25 u, melted the middle of the stack at 5000 K, held it at 3200 K for 4.5 ps, cooled it to 1400 K in 9 ps and then to 100 K, and relaxed it. r²SCAN at 500 eV (PAW, Γ point, dipole correction) then relaxed it for up to 12 steps, towards 0.12 eV/Å. Atoms tagged 0 stayed where the potentials put them, and those tagged 2 moved as one body. The undoped stacks' and crystalline oxides' values were calculated beforehand in the DFT code, with the same PAW files. A threshold shift is the vacuum step of a blank, which is the same stack with a layer of HfO₂, less this stack's.", "check_against_measurements": "This method missed its check: for six elements, differences between mean shifts were 0.32 V off, where 0.25 was allowed and predicting no change gives 0.44. That supports a large change's direction, and not its size. The other quantities are unchecked. No measured shift was compared for Tl. Measured with Y alone, in other stacks: −0.14 V for 0.1 nm of its oxide, and −0.22 V for 0.7 nm (Zheng et al., IEEE Transactions on Electron Devices, 2022).", "limits": "There is no silicon channel, gate metal or fixed charge, and the layer was put at the interface by hand. The potentials have no explicit long-range electrostatics. PET-MAD's energies favour large dipoles more than r²SCAN's do, so it probably exaggerates differences between layers. The slab's free faces can set its gap. The melt's height is fixed by an assumed volume for each oxide, which the added thickness mostly repeats.", "note": "This is one small glass. Its step scatters from glass to glass by 0.6 to 1.2 V, depending on the layer, so only the mean of many is a prediction. A state's shares are as the DFT code divides it among the atoms, and another division would give other shares.", "zero_of_the_shifts": "The blank only adds HfO₂ to HfO₂, which should shift nothing, yet its vacuum step lies 0.26 ± 0.05 V from that of the stack with no layer, for an unknown cause. So the zero of these shifts is unsure by about that much, and those from the blank were mostly more negative than the measured ones.", "threshold_shift_of_all_cells_V": {"mean": -0.614, "standard_error": 0.071, "cells": 126, "mean_from_the_stack_with_no_layer": -0.345}, "r2SCAN": {"vacuum_step_hafnia_less_silica_eV": -1.053, "slab_gap_eV": 3.71, "highest_filled_state_shares": {"O": 0.67, "Si": 0.01, "Hf": 0.0, "Y": 0.04, "Tl": 0.28}, "lowest_empty_state_shares": {"O": 0.41, "Si": 0.0, "Hf": 0.59, "Y": 0.0, "Tl": 0.0}, "threshold_shift_V": -0.001, "largest_force_left_eV_per_angstrom": 0.111, "dopants": {"Tl": {"effective_coordination_number": 2.36, "oxygen_bond_angstrom": 2.553, "share_of_its_oxygens_on_Si": 0.6, "share_of_its_oxygens_on_Hf": 0.2}, "Y": {"effective_coordination_number": 5.02, "oxygen_bond_angstrom": 2.249, "share_of_its_oxygens_on_Si": 0.32, "share_of_its_oxygens_on_Hf": 0.58}}, "Si_O_Si_bridges": 45, "oxygens_on_one_Si": 6, "O_O_bonds": 0}, "structure_from_the_learned_potentials": {"cell_angstrom": [10.5, 10.5, 29.0], "elements": "O Si O O O Si Si Si Si O O Si O O Si O O Si O O O Si O O O O O Si Si Si O O O O O Si O Si O Si O O O Si Si O O O Si Si O O Si O Si O O O O O O Si O O Si O O O O O O Si Hf O O Hf O Hf O Hf O O Hf O Hf O O O O O Hf Hf Hf O O Hf O O O Hf O Hf O Hf O O O O Hf Hf Hf Hf O Hf O O O Hf O O O O O Hf O Hf O O O O Hf O O O O Hf O O O O O Hf O O O O Y Y Y O O O Y O Y O O O Tl O Tl Y", "tags": "000101101000011110101101111000110100010111000001100111101000011001010111222211211122221111112221221122221111221112222112212122111112211121222211111111111111111111", "positions_angstrom": [[9.705, 2.914, 5.193], [5.353, 4.503, 6.603], [2.316, 9.972, 5.717], [6.266, 3.485, 10.479], [0.91, 6.389, 7.533], [1.28, 5.61, 12.993], [5.171, 8.714, 10.561], [0.956, 6.766, 5.934], [2.244, 7.751, 11.305], [6.154, 0.969, 7.799], [7.594, 1.298, 5.631], [10.492, 2.656, 8.343], [0.578, 3.699, 7.247], [5.746, 8.023, 9.198], [5.078, 2.49, 10.968], [1.63, 7.378, 9.866], [2.091, 10.373, 10.394], [9.18, 1.547, 5.969], [5.306, 10.226, 10.078], [6.654, 5.392, 6.224], [1.542, 2.899, 11.336], [0.85, 10.246, 11.555], [1.204, 1.643, 8.721], [0.577, 0.482, 12.925], [8.534, 8.16, 13.046], [6.548, 0.136, 14.257], [0.314, 5.156, 11.729], [7.882, 5.614, 7.23], [3.874, 9.891, 6.254], [2.011, 6.292, 8.719], [2.447, 6.505, 12.308], [6.68, 5.985, 10.128], [5.508, 2.968, 6.086], [5.036, 4.717, 18.098], [10.183, 0.298, 5.62], [0.75, 9.684, 6.183], [4.953, 0.424, 5.551], [7.214, 7.349, 9.364], [9.308, 1.839, 7.568], [2.63, 3.039, 12.534], [5.726, 1.525, 12.088], [4.014, 3.422, 11.773], [0.666, 5.363, 5.111], [6.073, 1.426, 6.233], [3.725, 6.947, 6.416], [9.153, 5.271, 6.385], [5.13, 4.514, 8.224], [1.903, 4.875, 9.525], [0.839, 4.143, 10.554], [10.303, 4.247, 5.926], [4.221, 5.457, 5.959], [10.128, 3.509, 9.675], [0.981, 0.096, 9.173], [7.84, 10.454, 11.912], [6.353, 4.6, 9.344], [3.804, 10.355, 7.818], [7.898, 2.157, 13.584], [2.442, 7.147, 5.48], [4.506, 8.368, 6.179], [0.769, 9.697, 7.816], [0.193, 8.203, 5.717], [7.759, 8.83, 11.828], [6.135, 8.464, 11.854], [7.91, 7.113, 7.88], [4.909, 0.551, 8.768], [3.724, 8.321, 11.086], [7.689, 4.542, 8.451], [4.425, 1.896, 9.595], [3.37, 6.848, 8.013], [1.145, 8.684, 12.094], [8.172, 8.209, 10.346], [7.03, 0.964, 12.924], [0.908, 6.504, 23.451], [0.9, 2.502, 21.883], [0.908, 5.027, 22.067], [4.406, 1.25, 23.463], [0.892, 9.666, 18.207], [2.671, 8.57, 18.248], [2.658, 5.353, 23.883], [0.852, 0.47, 19.844], [9.79, 10.457, 15.356], [6.434, 6.722, 19.616], [6.155, 3.913, 22.357], [6.158, 0.102, 23.889], [0.904, 1.247, 23.462], [7.904, 10.28, 22.068], [7.914, 4.218, 18.286], [2.872, 1.917, 13.636], [2.676, 4.734, 20.086], [6.048, 2.454, 16.323], [6.185, 2.911, 18.263], [4.329, 0.606, 19.849], [7.906, 6.503, 23.453], [4.403, 7.75, 21.875], [0.906, 10.282, 22.061], [9.56, 2.86, 18.241], [2.655, 2.544, 23.837], [7.901, 2.503, 21.877], [2.688, 7.534, 16.473], [9.8, 8.346, 18.36], [6.158, 7.793, 23.831], [7.905, 1.251, 23.461], [4.407, 10.278, 22.074], [2.656, 3.911, 22.361], [9.679, 4.233, 20.28], [6.206, 1.482, 19.805], [2.642, 9.505, 20.209], [4.097, 7.216, 18.822], [6.156, 9.165, 22.359], [9.655, 9.168, 22.347], [5.964, 8.375, 18.505], [2.433, 2.922, 18.011], [4.389, 9.798, 18.233], [4.407, 6.498, 23.458], [2.65, 7.796, 23.828], [9.648, 2.547, 23.839], [7.902, 7.753, 21.868], [0.752, 5.542, 19.861], [9.695, 9.466, 20.224], [9.657, 5.358, 23.881], [4.405, 5.027, 22.068], [4.278, 2.182, 18.406], [9.656, 7.798, 23.818], [4.611, 5.557, 19.83], [4.403, 2.499, 21.878], [2.655, 9.164, 22.353], [9.402, 6.667, 19.441], [1.241, 7.096, 18.684], [9.696, 2.693, 16.207], [5.052, 4.844, 14.775], [7.906, 5.386, 19.891], [9.657, 0.103, 23.879], [6.156, 5.351, 23.881], [9.534, 1.471, 19.921], [7.908, 9.254, 18.313], [7.887, 0.293, 19.751], [2.651, 0.101, 23.882], [0.636, 4.445, 18.174], [7.906, 5.03, 22.066], [0.908, 7.752, 21.864], [6.153, 2.544, 23.832], [9.654, 3.915, 22.362], [6.156, 4.211, 20.297], [0.598, 6.348, 14.243], [2.807, 4.486, 16.616], [9.991, 7.63, 16.497], [4.164, 2.96, 15.253], [7.934, 1.304, 15.684], [4.513, 6.093, 16.398], [2.041, 4.255, 13.508], [5.943, 7.728, 16.678], [2.549, 1.56, 19.97], [1.098, 6.009, 16.48], [7.929, 1.549, 17.989], [10.094, 8.556, 14.4], [0.783, 1.815, 18.261], [10.265, 10.387, 10.29], [6.121, 9.548, 20.272], [4.989, 8.877, 14.442], [2.467, 1.894, 16.315], [7.109, 4.799, 13.409], [0.746, 1.521, 14.966]]}, "structure_after_r2SCAN": {"cell_angstrom": [10.5, 10.5, 29.0], "elements": "O Si O O O Si Si Si Si O O Si O O Si O O Si O O O Si O O O O O Si Si Si O O O O O Si O Si O Si O O O Si Si O O O Si Si O O Si O Si O O O O O O Si O O Si O O O O O O Si Hf O O Hf O Hf O Hf O O Hf O Hf O O O O O Hf Hf Hf O O Hf O O O Hf O Hf O Hf O O O O Hf Hf Hf Hf O Hf O O O Hf O O O O O Hf O Hf O O O O Hf O O O O Hf O O O O O Hf O O O O Y Y Y O O O Y O Y O O O Tl O Tl Y", "tags": "000101101000011110101101111000110100010111000001100111101000011001010111222211211122221111112221221122221111221112222112212122111112211121222211111111111111111111", "positions_angstrom": [[9.705, 2.914, 5.193], [5.353, 4.503, 6.603], [2.316, 9.972, 5.717], [6.285, 3.49, 10.456], [0.91, 6.389, 7.533], [1.328, 5.533, 12.848], [5.208, 8.719, 10.535], [0.956, 6.766, 5.934], [2.308, 7.708, 11.27], [6.154, 0.969, 7.799], [7.594, 1.298, 5.631], [10.492, 2.656, 8.343], [0.578, 3.699, 7.247], [5.768, 8.06, 9.154], [5.067, 2.527, 10.921], [1.631, 7.38, 9.853], [2.149, 10.355, 10.353], [9.18, 1.547, 5.969], [5.297, 10.244, 10.089], [6.654, 5.392, 6.224], [1.529, 2.858, 11.244], [0.932, 10.204, 11.527], [1.204, 1.643, 8.721], [0.669, 0.449, 12.882], [8.64, 8.28, 12.919], [6.69, 0.144, 14.074], [0.317, 5.142, 11.624], [7.882, 5.614, 7.23], [3.874, 9.891, 6.254], [2.011, 6.292, 8.719], [2.525, 6.41, 12.195], [6.663, 6.009, 10.107], [5.508, 2.968, 6.086], [5.379, 4.48, 17.733], [10.183, 0.298, 5.62], [0.75, 9.684, 6.183], [4.953, 0.424, 5.551], [7.218, 7.359, 9.339], [9.308, 1.839, 7.568], [2.629, 2.992, 12.426], [5.697, 1.592, 12.085], [3.984, 3.468, 11.667], [0.666, 5.363, 5.111], [6.073, 1.426, 6.233], [3.725, 6.947, 6.416], [9.153, 5.271, 6.385], [5.13, 4.514, 8.224], [1.914, 4.853, 9.477], [0.842, 4.112, 10.482], [10.303, 4.247, 5.926], [4.221, 5.457, 5.959], [10.093, 3.51, 9.648], [1.006, 0.089, 9.164], [7.814, 10.506, 11.657], [6.353, 4.617, 9.336], [3.804, 10.355, 7.818], [8.036, 2.157, 13.328], [2.442, 7.147, 5.48], [4.506, 8.368, 6.179], [0.769, 9.697, 7.816], [0.193, 8.203, 5.717], [7.808, 8.882, 11.716], [6.195, 8.466, 11.805], [7.91, 7.113, 7.88], [4.909, 0.551, 8.768], [3.777, 8.283, 11.053], [7.689, 4.542, 8.451], [4.422, 1.908, 9.56], [3.37, 6.848, 8.013], [1.244, 8.648, 12.089], [8.216, 8.213, 10.267], [7.093, 0.995, 12.74], [1.254, 6.16, 23.051], [1.246, 2.158, 21.483], [1.254, 4.683, 21.667], [4.752, 0.906, 23.063], [1.243, 9.418, 17.821], [3.015, 8.317, 17.869], [3.004, 5.009, 23.483], [1.213, 0.203, 19.465], [10.044, 10.273, 15.293], [6.792, 6.461, 19.168], [6.501, 3.569, 21.957], [6.504, -0.242, 23.489], [1.25, 0.903, 23.063], [8.25, 9.936, 21.669], [8.271, 4.006, 17.933], [2.942, 1.818, 13.44], [3.03, 4.441, 19.676], [6.4, 2.274, 16.056], [6.556, 2.683, 17.981], [4.698, 0.327, 19.498], [8.252, 6.159, 23.054], [4.749, 7.407, 21.475], [1.252, 9.938, 21.661], [9.927, 2.643, 17.961], [3.001, 2.2, 23.437], [8.247, 2.159, 21.477], [2.989, 7.274, 16.096], [10.149, 8.092, 18.052], [6.504, 7.449, 23.431], [8.251, 0.908, 23.061], [4.753, 9.934, 21.674], [3.002, 3.567, 21.961], [10.024, 3.94, 19.893], [6.578, 1.195, 19.488], [2.987, 9.183, 19.828], [4.439, 6.959, 18.431], [6.502, 8.821, 21.959], [10.001, 8.824, 21.947], [6.301, 8.124, 18.078], [2.842, 2.71, 17.702], [4.728, 9.558, 17.836], [4.753, 6.154, 23.058], [2.996, 7.452, 23.428], [9.994, 2.203, 23.439], [8.248, 7.409, 21.468], [1.1, 5.292, 19.507], [10.046, 9.197, 19.862], [10.003, 5.014, 23.481], [4.751, 4.683, 21.668], [4.662, 1.982, 18.192], [10.002, 7.454, 23.418], [4.961, 5.313, 19.448], [4.749, 2.155, 21.478], [3.001, 8.82, 21.953], [9.775, 6.405, 19.132], [1.593, 6.847, 18.333], [10.044, 2.55, 15.904], [5.355, 4.565, 14.425], [8.255, 5.156, 19.537], [10.003, -0.241, 23.479], [6.502, 5.008, 23.482], [9.907, 1.191, 19.563], [8.246, 8.989, 17.952], [8.239, 0.021, 19.385], [2.997, -0.243, 23.482], [0.965, 4.223, 17.828], [8.252, 4.686, 21.666], [1.254, 7.408, 21.464], [6.499, 2.2, 23.432], [10.0, 3.571, 21.962], [6.51, 3.953, 19.915], [0.655, 6.282, 14.068], [3.134, 4.226, 16.29], [10.241, 7.354, 16.24], [4.59, 2.64, 14.879], [8.268, 1.19, 15.387], [4.807, 5.815, 16.03], [2.037, 4.182, 13.408], [6.208, 7.506, 16.24], [2.9, 1.25, 19.632], [1.396, 5.757, 16.162], [8.288, 1.339, 17.677], [10.245, 8.42, 14.261], [1.158, 1.592, 17.879], [10.318, 10.34, 10.295], [6.449, 9.25, 19.878], [5.01, 8.966, 14.335], [3.004, 1.585, 16.087], [7.508, 4.711, 13.232], [1.104, 1.282, 14.954]]}, "run_times": ["melt and quench of 2 cells with the learned potential PET-MAD, 64 runs (162 atoms): 1,993 to 5,493 s each on 4 vCPUs (AMD EPYC, Intel Xeon).", "r²SCAN relaxation, 126 runs (162 atoms): 98 to 1,571 s each on 16 vCPUs (AMD EPYC, Intel Xeon).", "HSE06 single point, 3 runs (162 atoms): 834 to 1,563 s each on 16 vCPUs (Intel Xeon)."]}